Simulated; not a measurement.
{"formula": "PtBr2", "space_group": "R-3m", "property": "electric field gradients and quadrupole couplings", "method": {"name": "r²SCAN+rVV10", "program": "dft", "known_error": "In our tests on 74 crystals, 83 quadrupole couplings of various elements lay typically 10% from the measured ones, and within 25% four times in five, though small ones can be far off."}, "notes": ["The gradients are for atoms at rest. Vzz is the tensor's principal value of largest size. A coupling is the size of eQVzz/h, for the isotope's tabulated quadrupole moment Q (Stone, IAEA, INDC(NDS)-0833, 2021). A site's number counts its element's sites in the structure's order.", "Spin–orbit coupling is left out, which can move the gradients at and beside Pt. In our tests it moved some heavy elements' by next to nothing, and Bi's in Bi₂Se₃ by over half.", "The remaining notes are on the crystal's structure and ground state.", "With spin–orbit coupling a gap in r²SCAN+rVV10 is usually too narrow, so it needn't be nearer the real one than the gap without."], "caution": "The crystal's structure or ground state is in some doubt; see the notes after the results.", "values": {"sites": {"Pt": {"Vzz_1e21_V_per_m2": null}, "Br1": {"Vzz_1e21_V_per_m2": -50.8, "asymmetry": 0.2, "Vzz_axis": "at 90° to its shortest bond (to Pt)", "isotope": "79Br", "quadrupole_coupling_size_MHz": 379, "highest_NQR_line_MHz": 191}, "Br2": {"Vzz_1e21_V_per_m2": -52.4, "asymmetry": 0.15, "Vzz_axis": "at 90° to its shortest bond (to Pt)", "isotope": "79Br", "quadrupole_coupling_size_MHz": 391, "highest_NQR_line_MHz": 196}}}, "structure": {"cell": {"a": 13.569, "c": 9.133}, "sites": [["Pt", "18h", 0.0858, 0.9142, 0.8408], ["Br", "18f", 0.2531, 0, 0], ["Br", "18h", 0.085, 0.915, 0.3131]], "relaxed_in": "r²SCAN+rVV10", "starting_structure": "a calculated one from the Materials Cloud three-dimensional crystals database, as copied in the data set Massive Atomic Diversity"}, "ground_state": {"method": "r²SCAN+rVV10", "program": "dft", "energy_above_hull_meV_per_atom": 33, "magnetic_order": "none"}, "notes_on_the_results": {"notes": ["In 10²¹ V/m², Vzz comes out as −10.9 (asymmetry 0.05) at Pt. That isn't given as a value, since it's what is left of large parts that cancel, on which our codes have disagreed.", "By Löwdin's projections, Br1's p orbital along the axis of Vzz holds 1.99 electrons, and the two across it 1.60 each on average; Br2's p orbital along the axis of Vzz holds 1.99 electrons, and the two across it 1.60 each on average. These counts move charge from anions to cations, so they compare only between sites with like neighbours, and to about 0.03 electron. In our tests such counts followed large changes of a gradient, but not always those of about 10%.", "The remaining notes are on the crystal's structure and ground state.", "The crystal's relaxation moved far from the starting structure.", "In our tests on crystals of molecules, so narrow a gap in r²SCAN+rVV10 was typically 25 to 40% narrower than HSE06's."]}, "run_times": {"this_property": ["r²SCAN+rVV10 single point with electric field gradients (18 atoms, 100 k-points): 10 s on 16 vCPUs (AMD EPYC).", "r²SCAN+rVV10 single point (18 atoms, 100 k-points): 11 s on 16 vCPUs (AMD EPYC).", "Together these used 5.6 vCPU-minutes."]}}